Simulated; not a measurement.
{"formula": "LaWN3", "space_group": "Pmc2_1", "property": "spin–orbit splittings at the band edges", "method": {"name": "r²SCAN with spin–orbit coupling", "program": "dft", "known_error": "In our tests on 11 semiconductors with no atom heavier than tellurium, r²SCAN's split-off energies were typically 5% under the measured ones (in Carrier and Wei, arXiv:cond-mat/0403409), while its gaps are usually too narrow, and its spin splittings have had only one test against measurement (Sakano et al., arXiv:1205.3005)."}, "notes": ["The bands, and so the gap, were made self-consistent with spin–orbit coupling, with no atom moved.", "Coordinates of k are in the reciprocal axes of the conventional cell."], "caution": "Some of these results are doubtful; see the notes after them.", "structure": {"cell": {"a": 3.955, "b": 5.683, "c": 5.81}, "sites": [["La", "2a", 0, 0.2394, 0], ["W", "2b", 0.5, 0.2581, 0.4957], ["N", "2a", 0, 0.252, 0.4343], ["N", "2b", 0.5, 0.0357, 0.728], ["N", "2b", 0.5, 0.4647, 0.1617]], "relaxed_in": "r²SCAN", "starting_structure": "a calculated one from the Alexandria database"}, "values": {"r²SCAN_gap_without_the_coupling_eV": 0.65, "r²SCAN_gap_with_the_coupling_eV": 0.65, "valence_top_at": "zone-boundary point k = (0.5, 0, 0)", "conduction_bottom_at": "near k = (0, 0.02, 0)", "valence_spin_splitting_meV": 0, "valence_spin_splitting_coefficient_α_eV_Å": "under 0.05", "conduction_spin_splitting_meV": 10, "conduction_spin_splitting_coefficient_α_eV_Å": 0.22}, "measured": ["Measured on LaWN3 (R3c): band gap 1.2 eV (powder)."], "ground_state": {"method": "r²SCAN", "program": "dft", "energy_above_hull_meV_per_atom": 12, "magnetic_order": "none"}, "notes_on_the_results": {"notes": ["r²SCAN's gap with the coupling, 0.65 eV, is well under HSE06's with spin–orbit coupling, 1.15, which can make the spin splittings many times too large.", "Without the coupling, neither edge is a threefold level that lies clear of the other bands, so no split-off energy is given.", "Spins at the valence edge: the band's two branches lie within 1 meV of each other. Near the zone-boundary point k = (0.5, 0, 0) they have no splitting that is linear in k, or one with a coefficient under 0.05 eV Å. The fit gives about 0.019, which is too small to be resolved here.", "Spins at the conduction edge: the band's two branches lie 10 meV apart. The edge lies 0.023 Å⁻¹ from Γ, where time reversal makes them meet, and 1.8 meV lower than the band there. Near Γ they part by 2αk, with a linear coefficient α of 0.22 eV Å across [0 0 1] and next to nothing along it. The spins turn the opposite way to k as k goes round the point, in Dresselhaus's pattern. Their component along any one axis makes up at most 50% of their squared length, with each direction of k weighted by its splitting squared. Rashba's pattern makes up 0% of the spins' squared length, with the same weights.", "The remaining notes are on the crystal's structure and ground state.", "The crystal lies 12 meV per atom above another structure of this formula, one from the Materials Project in space group R3c.", "At its size, the gap in r²SCAN is typically 20 to 40% too narrow, by our tests, and can be under half the real one."]}, "run_times": {"this_property": ["r²SCAN+SOC single point with band energies (10 atoms, 120 k-points, with a search for the band edges over many further k-points): 44 s on 16 vCPUs (Intel Xeon)."]}}